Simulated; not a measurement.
{"formula": "SrSiS3", "space_group": "C2/m", "property": "effective masses", "method": {"name": "r²SCAN without spin–orbit coupling or phonons, as the bare bands' conductivity masses, averaged over each edge's carriers at 300 K", "program": "The DFT code and BoltzTraP2 26.3.1", "known_error": "In our tests against HSE06 with spin–orbit coupling, r²SCAN's mean masses were 8% off for the electrons of 12 semiconductors and 13% off for the holes of nine, which were mostly too light."}, "notes": ["A carrier's mass is the harmonic mean over directions.", "The distance to the next band is the least at one k-point, among the states within 0.1 eV of the edge.", "Coordinates of k are in the reciprocal axes of the conventional cell.", "The remaining notes are on the crystal's structure and ground state.", "The gap in r²SCAN is typically 20 to 30% too narrow, by our tests."], "caution": "Some of these results are doubtful; see the notes after them.", "structure": {"cell": {"a": 11.305, "b": 8.831, "c": 4.744, "beta": 93.04}, "sites": [["Sr", "4i", 0.203, 0, 0.7487], ["Si", "4g", 0, 0.3315, 0], ["S", "4i", 0.4011, 0, 0.2268], ["S", "8j", 0.1263, 0.2081, 0.2345]], "relaxed_in": "r²SCAN", "starting_structure": "a calculated one from the Alexandria database"}, "values": {"electron_mass_mₑ": 0.72, "electron_masses_by_direction_mₑ": {"at 4° from the normal to the bc plane": 0.59, "along b": 0.72, "at 4° from c": 0.9}, "electron_density_of_states_mass_mₑ": 1.6, "effective_density_of_conduction_states_at_300_K_per_cm3": 5.2e+19, "conduction_bottom_at": "zone-boundary point k = (0.5, 0.5, 0)", "distance_to_the_next_conduction_band_eV": 0.15, "hole_mass_mₑ": 1.4, "hole_masses_by_direction_mₑ": {"at 29° from [101]": 1.2, "along b": 1.5, "at 15° from [10−1]": 1.8}, "hole_density_of_states_mass_mₑ": 1.7, "effective_density_of_valence_states_at_300_K_per_cm3": 5.7e+19, "valence_top_at": "zone-boundary point k = (1, 0, 0)", "distance_to_the_next_valence_band_eV": 0.01}, "ground_state": {"method": "r²SCAN", "program": "dft", "energy_above_hull_meV_per_atom": 41, "magnetic_order": "none"}, "notes_on_the_results": {"notes": ["HSE06 puts the conduction bottom at Γ, so the electrons' masses may differ from these."]}, "run_times": {"this_property": ["r²SCAN single point with band energies, 2 runs (10 atoms, 45 k-points): 11 s (bands at 46 k-points) and 16 s (bands at 70 k-points) on 4 vCPUs (AMD EPYC).", "r²SCAN single point with band energies, 4 runs (10 atoms, 45 k-points): from 8 s (bands at 270 k-points) to 12 s (bands at 282 k-points) on 16 vCPUs (AMD EPYC), summing to 40 s.", "BoltzTraP2, band interpolation and Boltzmann transport (10 atoms, 6 bands, 628 irreducible k-points): 27 s on 4 vCPUs (Intel Xeon).", "Together these used 14 vCPU-minutes."]}}